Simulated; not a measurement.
{"material": "amorphous SiO₂/largely crystalline HfO₂ with an oxide layer of 75% Ta and 25% Zr", "family": "dipole layers between amorphous silica and largely crystalline hafnia", "design": {"dopant": "Zr", "codopant": "Ta", "share": 75}, "added_cations_1e14_per_cm2": {"Ta": 5.44, "Zr": 1.81}, "method": "Learned potentials made this structure. NEP89 quenched the two films, and PET-MAD relaxed them, and then, with every mass set to 25 u, melted the middle of the stack at 5000 K, held it at 3200 K for 4.5 ps, cooled it to 1400 K in 9 ps and then to 100 K, and relaxed it. r²SCAN at 500 eV (PAW, Γ point, dipole correction) then relaxed it for up to 12 steps, towards 0.12 eV/Å. Atoms tagged 0 stayed where the potentials put them, and those tagged 2 moved as one body. The undoped stacks' and crystalline oxides' values were calculated beforehand in the DFT code, with the same PAW files. A threshold shift is the vacuum step of a blank, which is the same stack with a layer of HfO₂, less this stack's.", "check_against_measurements": "This method missed its check: for six elements, differences between mean shifts were 0.32 V off, where 0.25 was allowed and predicting no change gives 0.44. That supports a large change's direction, and not its size. The other quantities are unchecked. No measured shift was compared for Zr.", "limits": "There is no silicon channel, gate metal or fixed charge, and the layer was put at the interface by hand. The potentials have no explicit long-range electrostatics. PET-MAD's energies favour large dipoles more than r²SCAN's do, so it probably exaggerates differences between layers. The slab's free faces can set its gap. The melt's height is fixed by an assumed volume for each oxide, which the added thickness mostly repeats.", "note": "This is one small glass. Its step scatters from glass to glass by 0.6 to 1.2 V, depending on the layer, so only the mean of many is a prediction. A state's shares are as the DFT code divides it among the atoms, and another division would give other shares.", "zero_of_the_shifts": "The blank only adds HfO₂ to HfO₂, which should shift nothing, yet its vacuum step lies 0.26 ± 0.05 V from that of the stack with no layer, for an unknown cause. So the zero of these shifts is unsure by about that much, and those from the blank were mostly more negative than the measured ones. This layer's mean shift is negative from the blank and positive from the stack with no layer, so the calculation doesn't show which way it moves a threshold.", "threshold_shift_of_all_cells_V": {"mean": -0.092, "standard_error": 0.071, "cells": 126, "mean_from_the_stack_with_no_layer": 0.18}, "r2SCAN": {"vacuum_step_hafnia_less_silica_eV": -1.543, "slab_gap_eV": 3.827, "highest_filled_state_shares": {"Si": 0.0, "O": 0.95, "Hf": 0.05, "Ta": 0.0, "Zr": 0.0}, "lowest_empty_state_shares": {"Si": 0.0, "O": 0.34, "Hf": 0.12, "Ta": 0.52, "Zr": 0.01}, "threshold_shift_V": -0.859, "largest_force_left_eV_per_angstrom": 0.105, "dopants": {"Ta": {"effective_coordination_number": 5.04, "oxygen_bond_angstrom": 1.938, "share_of_its_oxygens_on_Si": 0.32, "share_of_its_oxygens_on_Hf": 0.57}, "Zr": {"effective_coordination_number": 4.58, "oxygen_bond_angstrom": 2.035, "share_of_its_oxygens_on_Si": 0.5, "share_of_its_oxygens_on_Hf": 0.4}}, "Si_O_Si_bridges": 42, "oxygens_on_one_Si": 13, "O_O_bonds": 0}, "structure_from_the_learned_potentials": {"cell_angstrom": [10.5, 10.5, 30.0], "elements": "Si O O O O O Si Si Si O O Si O O O O Si O Si O O Si Si O O O Si O O Si O O Si Si O Si O Si O O Si Si Si O O O O O Si O O O O O O O O O Si O O O Si O Si O Si O O O Si O Hf Hf Hf O O O O O O O O O O O O Hf Hf Hf O O Hf Hf Hf O Hf Hf O Hf Hf O O O O O Hf O O O Hf Hf O Hf O O O Hf O Hf O O O O O O O O Hf O O O O O O Hf Hf Hf O Hf O O O O Ta O O O O O Ta O O O O O Zr O O Ta Ta O Ta O O O Ta Zr O O O", "tags": "111000101110100101011000000101000111100011001001010100101011011010010101222211222112211111121122212121211122111121112212211112222212212122211122111111111111111111111111111", "positions_angstrom": [[10.303, 6.839, 12.096], [8.915, 5.04, 9.999], [2.099, 9.634, 10.598], [1.648, 9.165, 5.766], [3.771, 7.743, 5.388], [7.476, 1.032, 6.029], [3.344, 2.611, 12.228], [8.667, 5.42, 8.442], [7.666, 4.882, 11.054], [2.374, 1.434, 11.685], [6.593, 3.909, 10.393], [5.131, 8.196, 6.175], [0.675, 10.435, 12.908], [7.151, 5.95, 8.323], [3.136, 3.356, 7.332], [7.186, 8.974, 10.024], [9.757, 3.975, 6.42], [9.438, 6.236, 13.339], [4.71, 3.02, 7.304], [4.759, 2.423, 11.498], [1.736, 4.273, 9.533], [0.182, 9.459, 6.382], [2.316, 7.725, 6.085], [6.136, 0.165, 8.052], [9.752, 8.157, 6.045], [8.655, 4.036, 7.609], [6.038, 0.501, 6.492], [7.648, 8.377, 12.569], [9.465, 2.635, 5.615], [1.295, 4.29, 11.104], [4.958, 1.707, 6.366], [1.26, 6.576, 5.666], [10.224, 6.617, 6.23], [3.582, 9.032, 10.828], [4.162, 4.092, 16.031], [5.785, 2.542, 10.27], [5.943, 2.42, 15.519], [5.891, 5.716, 7.334], [1.317, 1.88, 8.633], [0.708, 3.971, 7.137], [6.222, 10.261, 9.618], [5.954, 7.237, 15.468], [0.189, 0.71, 8.792], [9.818, 6.382, 7.802], [0.8, 7.927, 12.714], [0.458, 9.828, 7.958], [9.933, 0.17, 5.666], [6.694, 1.184, 10.284], [9.016, 1.282, 6.383], [0.238, 3.162, 11.597], [6.062, 6.858, 6.16], [0.027, 0.556, 10.415], [9.345, 1.273, 8.003], [4.539, 5.926, 8.225], [3.64, 7.605, 10.067], [2.402, 7.455, 7.695], [7.042, 6.387, 11.139], [9.585, 5.311, 5.492], [1.3, 0.265, 11.43], [2.685, 4.04, 11.899], [4.741, 8.423, 7.746], [4.74, 9.973, 10.21], [0.751, 9.058, 13.853], [5.104, 2.772, 8.848], [7.782, 7.842, 11.066], [5.697, 9.625, 5.669], [1.774, 3.389, 8.202], [0.754, 5.759, 11.404], [5.662, 4.224, 6.734], [0.037, 4.673, 15.6], [3.788, 7.325, 8.502], [9.381, 7.567, 10.93], [4.458, 4.781, 24.172], [7.958, 10.034, 24.19], [6.208, 2.117, 23.075], [7.958, 1.002, 22.798], [5.152, 0.18, 19.754], [2.669, 2.292, 20.968], [6.21, 8.739, 24.559], [4.459, 3.528, 22.587], [7.962, 8.783, 22.604], [3.77, 0.328, 15.075], [7.232, 8.606, 17.998], [6.206, 5.928, 24.604], [6.205, 0.682, 24.611], [4.623, 8.295, 18.733], [4.133, 2.95, 19.065], [0.913, 8.703, 20.421], [6.322, 6.876, 19.006], [5.612, 9.815, 17.68], [5.162, 5.54, 19.758], [4.458, 1.001, 22.79], [9.919, 6.325, 19.095], [0.998, 3.627, 20.468], [4.458, 10.035, 24.187], [0.958, 1.002, 22.79], [0.958, 4.782, 24.177], [8.167, 3.829, 20.556], [4.46, 8.78, 22.603], [6.007, 2.07, 18.972], [7.957, 4.781, 24.175], [6.907, 0.879, 17.575], [2.708, 0.685, 24.608], [9.766, 2.42, 20.957], [6.17, 2.938, 20.853], [8.04, 2.279, 19.303], [2.71, 7.371, 23.084], [9.705, 3.489, 24.55], [7.91, 5.669, 19.367], [1.084, 2.078, 18.893], [4.181, 4.171, 20.645], [8.872, 8.831, 16.597], [9.711, 8.741, 24.56], [9.726, 1.109, 19.087], [10.286, 10.286, 20.35], [5.833, 6.382, 16.96], [7.959, 6.256, 22.792], [9.707, 2.12, 23.079], [5.959, 7.852, 20.839], [9.71, 7.372, 23.085], [2.71, 5.93, 24.605], [0.695, 7.76, 18.703], [9.626, 2.389, 17.205], [2.656, 10.022, 19.983], [2.411, 4.961, 20.62], [2.709, 3.489, 24.542], [0.954, 3.529, 22.593], [9.709, 0.684, 24.612], [2.708, 2.118, 23.073], [7.958, 3.529, 22.59], [9.917, 4.872, 20.596], [9.708, 5.929, 24.605], [0.96, 6.254, 22.791], [9.302, 2.207, 14.495], [0.959, 8.78, 22.603], [7.984, 1.961, 16.017], [0.958, 10.036, 24.186], [6.209, 7.372, 23.083], [6.207, 3.487, 24.544], [2.946, 1.299, 19.159], [9.894, 7.417, 20.868], [6.366, 3.743, 17.904], [4.46, 6.254, 22.786], [2.708, 8.742, 24.557], [4.019, 9.066, 14.27], [7.941, 10.468, 15.454], [10.008, 8.928, 14.86], [9.652, 10.232, 17.682], [3.558, 2.57, 13.821], [6.592, 5.731, 14.823], [0.591, 3.517, 16.876], [2.108, 2.51, 16.346], [9.202, 6.799, 16.961], [5.231, 8.804, 16.02], [4.222, 1.015, 17.491], [5.673, 10.061, 13.62], [8.745, 5.818, 15.145], [2.157, 8.899, 14.646], [8.117, 4.045, 12.372], [7.457, 9.838, 13.698], [3.902, 2.109, 15.609], [0.619, 4.65, 18.395], [5.973, 4.415, 16.218], [2.85, 7.756, 20.959], [4.724, 7.279, 14.366], [7.948, 4.03, 15.828], [4.318, 8.903, 20.513], [9.196, 2.4, 12.606], [7.465, 7.934, 15.184], [8.103, 0.672, 12.612], [3.726, 8.889, 12.414]]}, "structure_after_r2SCAN": {"cell_angstrom": [10.5, 10.5, 30.0], "elements": "Si O O O O O Si Si Si O O Si O O O O Si O Si O O Si Si O O O Si O O Si O O Si Si O Si O Si O O Si Si Si O O O O O Si O O O O O O O O O Si O O O Si O Si O Si O O O Si O Hf Hf Hf O O O O O O O O O O O O Hf Hf Hf O O Hf Hf Hf O Hf Hf O Hf Hf O O O O O Hf O O O Hf Hf O Hf O O O Hf O Hf O O O O O O O O Hf O O O O O O Hf Hf Hf O Hf O O O O Ta O O O O O Ta O O O O O Zr O O Ta Ta O Ta O O O Ta Zr O O O", "tags": "111000101110100101011000000101000111100011001001010100101011011010010101222211222112211111121122212121211122111121112212211112222212212122211122111111111111111111111111111", "positions_angstrom": [[10.439, 7.092, 12.144], [8.956, 5.146, 10.007], [2.214, 9.816, 10.617], [1.648, 9.165, 5.766], [3.771, 7.743, 5.388], [7.476, 1.032, 6.029], [3.438, 2.862, 12.189], [8.667, 5.42, 8.442], [7.686, 5.044, 11.043], [2.456, 1.68, 11.659], [6.635, 4.055, 10.344], [5.131, 8.196, 6.175], [0.793, 10.702, 12.877], [7.151, 5.95, 8.323], [3.136, 3.356, 7.332], [7.298, 9.114, 10.019], [9.757, 3.975, 6.42], [9.538, 6.511, 13.373], [4.71, 3.02, 7.304], [4.865, 2.586, 11.515], [1.724, 4.363, 9.478], [0.182, 9.459, 6.382], [2.316, 7.725, 6.085], [6.136, 0.165, 8.052], [9.752, 8.157, 6.045], [8.655, 4.036, 7.609], [6.038, 0.501, 6.492], [7.629, 8.662, 12.6], [9.465, 2.635, 5.615], [1.376, 4.521, 11.059], [4.958, 1.707, 6.366], [1.26, 6.576, 5.666], [10.224, 6.617, 6.23], [3.669, 9.142, 10.85], [4.379, 4.636, 15.998], [5.854, 2.662, 10.252], [6.151, 2.982, 15.545], [5.891, 5.716, 7.334], [1.317, 1.88, 8.633], [0.708, 3.971, 7.137], [6.299, 10.365, 9.626], [6.132, 7.807, 15.568], [0.189, 0.71, 8.792], [9.818, 6.382, 7.802], [0.94, 8.154, 12.825], [0.458, 9.828, 7.958], [9.933, 0.17, 5.666], [6.769, 1.306, 10.263], [9.016, 1.282, 6.383], [0.334, 3.407, 11.6], [6.062, 6.858, 6.16], [0.084, 0.638, 10.419], [9.345, 1.273, 8.003], [4.539, 5.926, 8.225], [3.664, 7.709, 10.07], [2.402, 7.455, 7.695], [7.139, 6.576, 11.161], [9.585, 5.311, 5.492], [1.409, 0.479, 11.394], [2.805, 4.285, 11.786], [4.741, 8.423, 7.746], [4.834, 10.058, 10.226], [0.894, 9.389, 13.866], [5.104, 2.772, 8.848], [7.862, 8.044, 11.136], [5.697, 9.625, 5.669], [1.774, 3.389, 8.202], [0.852, 6.0, 11.399], [5.662, 4.224, 6.734], [0.256, 5.364, 15.692], [3.788, 7.325, 8.502], [9.471, 7.814, 11.031], [4.76, 5.748, 24.218], [8.26, 11.001, 24.236], [6.51, 3.084, 23.122], [8.26, 1.969, 22.844], [5.437, 0.995, 19.82], [2.94, 3.173, 20.996], [6.511, 9.706, 24.606], [4.761, 4.495, 22.633], [8.264, 9.75, 22.651], [4.015, 0.817, 15.159], [7.426, 9.36, 17.979], [6.508, 6.896, 24.651], [6.506, 1.65, 24.658], [4.885, 9.114, 18.769], [4.461, 3.698, 19.104], [1.227, 9.535, 20.449], [6.583, 7.664, 19.038], [5.78, 10.553, 17.606], [5.44, 6.354, 19.829], [4.76, 1.968, 22.836], [10.203, 7.161, 19.131], [1.267, 4.513, 20.496], [4.759, 11.003, 24.233], [1.259, 1.969, 22.837], [1.26, 5.75, 24.224], [8.458, 4.689, 20.598], [4.762, 9.748, 22.65], [6.323, 2.805, 19.088], [8.258, 5.748, 24.222], [7.126, 1.598, 17.656], [3.01, 1.652, 24.654], [10.062, 3.301, 20.991], [6.476, 3.765, 20.929], [8.33, 3.089, 19.363], [3.011, 8.338, 23.131], [10.006, 4.456, 24.597], [8.173, 6.49, 19.453], [1.344, 2.927, 18.888], [4.449, 4.971, 20.656], [9.061, 9.533, 16.656], [10.013, 9.709, 24.607], [9.991, 1.931, 19.083], [10.654, 11.151, 20.314], [6.05, 6.998, 17.049], [8.26, 7.224, 22.838], [10.009, 3.087, 23.126], [6.259, 8.707, 20.869], [10.011, 8.34, 23.132], [3.012, 6.897, 24.651], [0.986, 8.593, 18.725], [9.874, 3.146, 17.21], [2.956, 10.866, 20.023], [2.711, 5.815, 20.59], [3.011, 4.457, 24.589], [1.255, 4.496, 22.64], [10.011, 1.652, 24.658], [3.01, 3.086, 23.12], [8.259, 4.497, 22.636], [10.202, 5.758, 20.667], [10.01, 6.897, 24.652], [1.261, 7.221, 22.837], [9.493, 2.617, 14.526], [1.26, 9.747, 22.65], [8.224, 2.518, 16.059], [1.26, 11.003, 24.232], [6.51, 8.339, 23.13], [6.509, 4.454, 24.591], [3.186, 2.128, 19.194], [10.176, 8.318, 20.9], [6.626, 4.451, 17.941], [4.761, 7.222, 22.833], [3.01, 9.709, 24.604], [4.178, 9.545, 14.287], [8.003, 10.999, 15.475], [10.13, 9.335, 14.864], [9.788, 11.053, 17.644], [3.656, 2.955, 13.79], [6.786, 6.323, 14.903], [0.872, 4.228, 16.957], [2.316, 3.136, 16.346], [9.402, 7.507, 17.085], [5.45, 9.384, 16.029], [4.374, 1.694, 17.514], [5.809, 10.505, 13.546], [8.952, 6.429, 15.246], [2.306, 9.39, 14.664], [8.121, 4.25, 12.383], [7.571, 10.158, 13.739], [4.086, 2.657, 15.599], [0.856, 5.442, 18.441], [6.19, 4.971, 16.225], [3.145, 8.639, 21.018], [4.849, 7.77, 14.517], [8.161, 4.587, 15.795], [4.636, 9.769, 20.559], [9.312, 2.696, 12.638], [7.664, 8.486, 15.238], [8.35, 0.909, 12.644], [3.852, 9.121, 12.449]]}, "run_times": ["melt and quench of 2 cells with the learned potential PET-MAD, 64 runs (171 atoms): 2,105 to 7,622 s each on 4 vCPUs (AMD EPYC, Intel Xeon).", "r²SCAN relaxation, 127 runs (171 atoms): 131 to 678 s each on 16 vCPUs (AMD EPYC, Intel Xeon).", "HSE06 single point, 4 runs (171 atoms): 549 to 724 s each on 16 vCPUs (AMD EPYC)."]}